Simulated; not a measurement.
{"series": "Na through openings in monolayer GaSe", "what_changes": "the opening", "about": "These values are gathered from the members' own records, and the series may have further members that aren't given here. A pair of members is compared in the methods that have both. The methods disagree on it if two put it in opposite orders, each by more than any stated margin, and it's otherwise too close to tell if one is within that margin. Signs are counted likewise. A percentage is null where the mean size is within the margin. Agreement between methods doesn't show that they're right.", "quantities": [{"quantity": "the barrier for one neutral atom to pass through, from where it lands on the upper face (0 where it falls into the opening; a low one can hide a deep trap, as it leaves out the energy to get away), in eV", "methods_and_checks": ["Plane-wave PAW DFT in our DFT code, on a neutral, free-standing sheet. r²SCAN+rVV10 (in TaS₂ and NbS₂, rev-vdW-DF2) relaxed the minima and paths, which the learned potential PET-MAD-S 1.6 proposed, and the other functionals are single points at its structures. The barriers are unchecked, as we found no measured one for a metal's passage through a known opening. Against related measurements, mostly on supported sheets or bulk crystals, r²SCAN+rVV10 missed two of our marks. Taking a top under the free atom's energy plus 0.3 eV as passable, it gave 4 of 5 reported outcomes (3 of them inferred with DFT's help), but not the only one that was blocked, Au at bilayer silica. For K on graphene it gave a binding 46% (0.46 eV) stronger, and a height just over 7% lower, than those on graphite, against marks of 25% and 7%. It met our marks on 6 bond lengths in graphene's holes (1.2% off on average; 4 are EXAFS fits of N-doped carbon powders) and on adatoms' sites and magnetism (5 of 6 right, but not Co's site). The search can miss a lower path or minimum. A second one, with other random starts and twice the effort, moved 5 of 58 random cases' barriers by over 0.1 eV: one down by 0.4 eV (53%), and four up by 8 to 14%. Another learned potential led DFT to a barrier over 0.1 eV lower in 2 of 27 (by 4 to 5%), and to such a deeper minimum in 1 of 28 (by 7% of its binding). Cells about twice as large moved 10 barriers by 0.05 eV on average (1.5% of their mean, but 45% of the smallest), and their binding energies by up to 7%, though the cases that depend most on the k-mesh weren't among them. In 4 cases VASP, on the same structures, differed by up to 0.02 eV in the barrier (at most 8%) and up to 0.13 eV in the binding energy (29% of that one)."], "members": [{"member": "no defect", "note": "The finer k-mesh moved r²SCAN+rVV10's binding energy from 0.85 to 0.69 eV, so it probably depends on the cell's size too. On that mesh the guest leaves a band partly filled, which at this coverage costs an energy that a lone atom wouldn't pay.", "r²SCAN+rVV10": 1.54, "HSE06+rVV10": 1.51, "rev-vdW-DF2": 1.78, "RPBE": 1.72}, {"member": "one Se vacancy in the upper face", "r²SCAN+rVV10": 2.95, "HSE06+rVV10": 2.99, "rev-vdW-DF2": 2.76, "RPBE": 2.94}], "agreement": {"margin": 0.1, "all methods": {"on_each_member's_sign": {"agree": 2, "disagree": 0}, "on_each_pair's_order": {"agree": 1, "disagree": 0}}, "HSE06+rVV10 against r²SCAN+rVV10": {"on_each_member's_sign": {"agree": 2, "disagree": 0}, "on_each_pair's_order": {"agree": 1, "disagree": 0}, "mean_difference": 0.005, "mean_absolute_difference_as_percent_of_the_mean_size": 1.6, "mean_absolute_difference_in_changes_between_members_as_percent_of_their_mean_size": 5.0}, "rev-vdW-DF2 against r²SCAN+rVV10": {"on_each_member's_sign": {"agree": 2, "disagree": 0}, "on_each_pair's_order": {"agree": 1, "disagree": 0}, "mean_difference": 0.025, "mean_absolute_difference_as_percent_of_the_mean_size": 9.6, "mean_absolute_difference_in_changes_between_members_as_percent_of_their_mean_size": 30.5}, "RPBE against r²SCAN+rVV10": {"on_each_member's_sign": {"agree": 2, "disagree": 0}, "on_each_pair's_order": {"agree": 1, "disagree": 0}, "mean_difference": 0.085, "mean_absolute_difference_as_percent_of_the_mean_size": 4.2, "mean_absolute_difference_in_changes_between_members_as_percent_of_their_mean_size": 13.5}}}, {"quantity": "the atom's binding energy in the deepest minimum that was found at the opening with the sheet's atoms in their places, from the free atom (positive where it binds), in eV", "methods_and_checks": ["Plane-wave PAW DFT in our DFT code, on a neutral, free-standing sheet. r²SCAN+rVV10 (in TaS₂ and NbS₂, rev-vdW-DF2) relaxed the minima and paths, which the learned potential PET-MAD-S 1.6 proposed, and the other functionals are single points at its structures. The barriers are unchecked, as we found no measured one for a metal's passage through a known opening. Against related measurements, mostly on supported sheets or bulk crystals, r²SCAN+rVV10 missed two of our marks. Taking a top under the free atom's energy plus 0.3 eV as passable, it gave 4 of 5 reported outcomes (3 of them inferred with DFT's help), but not the only one that was blocked, Au at bilayer silica. For K on graphene it gave a binding 46% (0.46 eV) stronger, and a height just over 7% lower, than those on graphite, against marks of 25% and 7%. It met our marks on 6 bond lengths in graphene's holes (1.2% off on average; 4 are EXAFS fits of N-doped carbon powders) and on adatoms' sites and magnetism (5 of 6 right, but not Co's site). The search can miss a lower path or minimum. A second one, with other random starts and twice the effort, moved 5 of 58 random cases' barriers by over 0.1 eV: one down by 0.4 eV (53%), and four up by 8 to 14%. Another learned potential led DFT to a barrier over 0.1 eV lower in 2 of 27 (by 4 to 5%), and to such a deeper minimum in 1 of 28 (by 7% of its binding). Cells about twice as large moved 10 barriers by 0.05 eV on average (1.5% of their mean, but 45% of the smallest), and their binding energies by up to 7%, though the cases that depend most on the k-mesh weren't among them. In 4 cases VASP, on the same structures, differed by up to 0.02 eV in the barrier (at most 8%) and up to 0.13 eV in the binding energy (29% of that one)."], "members": [{"member": "no defect", "note": "The finer k-mesh moved r²SCAN+rVV10's binding energy from 0.85 to 0.69 eV, so it probably depends on the cell's size too. On that mesh the guest leaves a band partly filled, which at this coverage costs an energy that a lone atom wouldn't pay.", "r²SCAN+rVV10": 0.69, "HSE06+rVV10": 0.61, "rev-vdW-DF2": 0.83, "RPBE": 0.5}, {"member": "one Se vacancy in the upper face", "r²SCAN+rVV10": 1.87, "HSE06+rVV10": 1.76, "rev-vdW-DF2": 1.62, "RPBE": 1.36}], "agreement": {"margin": 0.1, "all methods": {"on_each_member's_sign": {"agree": 2, "disagree": 0}, "on_each_pair's_order": {"agree": 1, "disagree": 0}}, "HSE06+rVV10 against r²SCAN+rVV10": {"on_each_member's_sign": {"agree": 2, "disagree": 0}, "on_each_pair's_order": {"agree": 1, "disagree": 0}, "mean_difference": -0.095, "mean_absolute_difference_as_percent_of_the_mean_size": 7.4, "mean_absolute_difference_in_changes_between_members_as_percent_of_their_mean_size": 2.5}, "rev-vdW-DF2 against r²SCAN+rVV10": {"on_each_member's_sign": {"agree": 2, "disagree": 0}, "on_each_pair's_order": {"agree": 1, "disagree": 0}, "mean_difference": -0.055, "mean_absolute_difference_as_percent_of_the_mean_size": 15.2, "mean_absolute_difference_in_changes_between_members_as_percent_of_their_mean_size": 33.1}, "RPBE against r²SCAN+rVV10": {"on_each_member's_sign": {"agree": 2, "disagree": 0}, "on_each_pair's_order": {"agree": 1, "disagree": 0}, "mean_difference": -0.35, "mean_absolute_difference_as_percent_of_the_mean_size": 27.3, "mean_absolute_difference_in_changes_between_members_as_percent_of_their_mean_size": 27.1}}}]}